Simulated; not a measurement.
{"formula": "VIrGa", "space_group": "P-62m", "property": "orbital make-up of the electronic states", "method": {"name": "r²SCAN, with Löwdin's projections of the states", "program": "our DFT code", "known_error": "In our tests on 61 crystals, our DFT code and VASP agreed within 0.05 eV on a centre and 1 point on a share nine times in ten, but another choice of orbitals often changes a share by 10 to 60% of itself, and typically moves a centre by 0.1 eV, or by 0.3 for an early metal's d and 0.7 for a metal's p."}, "notes": ["Our DFT code projects the states on free atoms' orbitals, made orthogonal by Löwdin's method, and our own script averages over energy, so counts and shares are approximate.", "A shell's centre is the mean energy of the middle 80% of its filled states, over all its element's atoms, and its marks are the means around their 10% and 90% points. Its count includes its share of the bonds, so a formally empty shell has one too.", "Energies are from the Fermi level, and states are counted down to −12 eV, or −17 for V 3d, Ga 4s and Ga 4p. A shell may have gaps between its marks, so its centre is a mean and needn't be a level. Weight in a distant band can pull a mark far out, and the centre too.", "Densities of states are of both spins, and are converged to about 5%, except beside narrow peaks and in dips. Those at the Fermi level are averaged over about 0.1 eV, so beside a steep edge they take in its tail.", "The rest of the states lies in shells that aren't named, such as most elements' outer s, or in no orbital, as between the atoms. Most metals' empty p shells aren't projected on, so their neighbours' counts and shares take in part of that weight.", "These states are calculated without spin–orbit coupling, which would split Ir 5d."], "caution": "The crystal's structure or ground state is in some doubt; see the notes after the results.", "structure": {"cell": {"a": 7.208, "c": 2.814}, "sites": [["V", "3f", 0.365, 0, 0], ["Ir", "1a", 0, 0, 0], ["Ir", "2d", "1/3", "2/3", 0.5], ["Ga", "3g", 0.7015, 0, 0.5]], "relaxed_in": "r²SCAN", "starting_structure": "a calculated one from the Open Quantum Materials Database"}, "values": {"filled_shells": {"V 3d": {"electrons_per_atom": 3.8, "centre_eV": -2.02, "lower_mark_eV": -5.0, "upper_mark_eV": -0.4}, "Ir 5d": {"electrons_per_atom": 7.9, "centre_eV": -3.56, "lower_mark_eV": -5.6, "upper_mark_eV": -1.5}, "Ga 4s": {"electrons_per_atom": 1.1, "centre_eV": -7.73, "lower_mark_eV": -10.1, "upper_mark_eV": -2.7}, "Ga 4p": {"electrons_per_atom": 2.5, "centre_eV": -4.1, "lower_mark_eV": -7.9, "upper_mark_eV": -0.9}}, "states_at_the_fermi_level_per_eV_per_atom": 0.32, "mean_states_per_eV_per_atom_in_ranges_from_the_fermi_level": {"−1.5 to 0 eV": 0.73, "−0.3 to 0 eV": 0.52, "0 to 0.3 eV": 0.35, "0 to 1.5 eV": 0.95}, "shares_at_the_fermi_level_percent": {"V 3d": 66, "Ir 5d": 18, "Ga 4p": 12, "Ga 4s": 1, "the rest": 4}, "states_at_the_fermi_level_per_eV_per_atom_of_its_element": {"V 3d": 0.62, "Ir 5d": 0.17, "Ga 4s": 0.005, "Ga 4p": 0.11}}, "ground_state": {"method": "r²SCAN", "program": "our DFT code", "energy_above_hull_meV_per_atom": 2, "magnetic_order": "antiferromagnetic"}, "notes_on_the_results": {"notes": ["Within 1.5 eV of the Fermi level the density of states, per eV and atom and averaged over about 0.1 eV, is highest (1.54) at +1.30 eV. Within 1.5 eV of the Fermi level it is lowest (0.29) at +0.05 eV.", "The remaining notes are on the crystal's structure and ground state.", "Only some starts reach its moments, and DFT often gives such a metal moments that the real one lacks, so this one's may not be real."]}, "run_times": {"this_property": ["Our DFT code, r²SCAN single point with density of states (18 atoms, 7×7×7 k-mesh, 13×13×13 k-mesh for the density of states, spin-polarised): 7.3 min on 16 vCPUs (AMD EPYC)."]}}